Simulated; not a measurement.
{"formula": "C10H16CoN2O4S4", "space_group": "P2_1/c", "property": "Bader charges", "method": {"name": "r²SCAN+rVV10, with Bader's analysis of the density", "program": "our DFT code", "known_error": "In our tests on over 100 crystals, our DFT code's and VASP's mean charges of an element differed by 0.01 e in the median, and by about 0.3 e at most, in perchlorates, where our DFT code's match a calculation with all the electrons."}, "notes": ["Sites are numbered by element in the order of the structure's list, and are given only where an element's atoms differ by 0.05 e or more.", "A Bader charge is not an oxidation state: in a salt it's usually smaller, and in an alloy it also counts how the atoms share the space.", "Our own script averages the atoms' charges, and gives any maximum of the density on a bond between two like atoms of a non-metal or metalloid to those atoms.", "The remaining notes are on the crystal's structure and ground state.", "Without a U, the gap in r²SCAN+rVV10 of a compound with moments on an open d shell can be several times too narrow.", "r²SCAN+rVV10 can choose the wrong magnetic order, or give one to a crystal that really has none."], "caution": "The crystal's structure or ground state is in some doubt; see the notes after the results.", "structure": {"cell": {"a": 4.975, "b": 18.703, "c": 8.364, "beta": 98.37}, "sites": [["N", "4e", 0.2636, 0.1097, 0.2057], ["H", "4e", 0.0552, 0.1091, 0.7229], ["H", "4e", 0.1848, 0.0449, 0.597], ["H", "4e", 0.1953, 0.5785, 0.1714], ["H", "4e", 0.1876, 0.644, 0.0173], ["H", "4e", 0.4053, 0.111, 0.6995], ["H", "4e", 0.4406, 0.0008, 0.8382], ["H", "4e", 0.3909, 0.5663, 0.0139], ["H", "4e", 0.5241, 0.242, 0.8816], ["Co", "2a", 0, 0, 0], ["C", "4e", 0.0687, 0.1504, 0.1211], ["C", "4e", 0.2306, 0.0763, 0.7081], ["C", "4e", 0.3169, 0.6063, 0.0921], ["C", "4e", 0.4066, 0.217, 0.3122], ["C", "4e", 0.4568, 0.1458, 0.3125], ["O", "4e", 0.2818, 0.0318, 0.8467], ["O", "4e", 0.2658, 0.0383, 0.1915], ["S", "4e", 0.1202, 0.2382, 0.1788], ["S", "4e", 0.1914, 0.6185, 0.5124]], "relaxed_in": "r²SCAN+rVV10", "starting_structure": "a measured one from the Crystallography Open Database"}, "values": {"mean_charges_e": {"N": -0.73, "H": 0.13, "Co": 1.29, "C": 0.14, "O": -0.96, "S": 0.14}, "charges_of_unlike_sites_e": {"H1": 0.05, "H2": 0.01, "H3": 0.07, "H4": 0.04, "H5": 0.02, "H6": 0.64, "H7": 0.05, "H8": 0.15, "C1": 0.03, "C2": 0.48, "C3": 0.01, "C4": -0.22, "C5": 0.41, "O1": -1.2, "O2": -0.71, "S1": 0.32, "S2": -0.04}, "mean_basin_volumes_Å3": {"N": 9.4, "H": 5.9, "Co": 9.6, "C": 10.0, "O": 13.4, "S": 26.6}}, "ground_state": {"method": "r²SCAN+rVV10", "program": "our DFT code", "energy_above_hull_meV_per_atom": 297, "magnetic_order": "ferromagnetic", "kind_of_order_is_decided_in_this_method": false}, "notes_on_the_results": {"notes": ["The remaining notes are on the crystal's structure and ground state.", "Its volume ends 6% smaller than in the measured structure from which it began. The calculation leaves out thermal and zero-point expansion.", "The magnetic order is undecided, since the lowest states are too close to rank with confidence.", "The gap depends on the order: in r²SCAN+rVV10 and on the same k-points, another state, with opposed spins and no net moment, has a gap that is 0.06 eV wider."]}, "run_times": {"this_property": ["Our DFT code, r²SCAN+rVV10 single point with Bader charges (74 atoms, 48 k-points, spin-polarised): 2.7 min on 16 vCPUs (Intel Xeon)."]}}